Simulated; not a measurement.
{"formula": "Ba3CuFe2O9", "space_group": "C2/m", "property": "magnetic ground state among collinear orders", "method": {"name": "r²SCAN+U (U = 3 eV on Cu and 2.5 eV on Fe)", "program": "dft", "known_error": "On oxides and halides with a U in our tests, it told rightly whether a magnet has a net moment or is an antiferromagnet in 158 of 184, missed measured ordered moments by 0.3 μB on average, and gave an order to 10 of 11 that really have none. Its competing phases and elements may have used any of our builds. Put on one zero, their energies agreed within 0.13 meV per atom in nine of ten, but about one magnetic run in fifty ended in another state."}, "notes": ["The moments are spins alone, and a site's is that within a sphere whose radius is about 0.4 of its atom's shortest bond.", "A label such as O1 counts that element's sites, in the structure's order.", "Moments that are too large can reverse the polarisation's sign, as they do in iron.", "With a U, an order of the d orbitals can distort a crystal far more than it really does."], "caution": "Some of these results are doubtful; see the notes after them.", "structure": {"cell": {"a": 9.941, "b": 5.518, "c": 6.909, "beta": 93.38}, "sites": [["Ba", "2a", 0, 0, 0], ["Ba", "4i", 0.3315, 0, 0.6652], ["Cu", "2c", 0, 0, 0.5], ["Fe", "4i", 0.3373, 0, 0.167], ["O", "2b", 0, 0.5, 0], ["O", "4e", 0.25, 0.25, 0], ["O", "4i", 0.1929, 0, 0.3111], ["O", "8j", 0.0773, 0.2484, 0.6701]], "relaxed_in": "r²SCAN+U (U = 3 eV on Cu and 2.5 eV on Fe)", "starting_structure": "a calculated one from the Alexandria database"}, "values": {"magnetic_order": "ferromagnetic", "kind_of_order_is_decided_in_this_method": true, "net_moment_μB_per_formula_unit": 7.92, "magnetisation_T": 0.49, "site_moments_μB": {"Cu": 0.44, "Fe": 3.18, "O1": 0.05, "O2": 0.04, "O4": 0.06, "O3": -0.06}, "spin_polarisation_at_fermi_level_percent": -32, "list_of_orders": [{"order": "parallel spins", "energy_meV_per_magnetic_atom": 0}, {"order": "spins opposed in none of the Cu–Fe pairs at 3.88 Å, none of the Fe–Fe pairs at 3.93 Å, all at 4.08 Å and all of the Cu–Fe pairs at 4.18 Å (0.5 μB on Cu)", "energy_meV_per_magnetic_atom": 5.4}, {"order": "spins opposed in half of the Cu–Fe pairs at 3.88 Å, half of the Fe–Fe pairs at 3.93 Å, none at 4.08 Å and all of the Cu–Fe pairs at 4.18 Å", "energy_meV_per_magnetic_atom": 51}]}, "ground_state": {"method": "r²SCAN+U", "program": "dft", "energy_above_hull_meV_per_atom": 99}, "notes_on_the_results": {"notes": ["By their coarse meshes of k-points, the list's energies can be several meV off.", "The polarisation is averaged over about 0.1 eV, and is negative since it favours the minority spin.", "The crystal's relaxation began in space group P-3m1 with 15 atoms in the primitive cell, and didn't keep that symmetry.", "The pairs that O bridges at over 140° are Cu–O–Fe at 3.88 Å (177°) and 4.18 Å (180°); and Fe–O–Fe at 3.93 Å (180°) and 4.08 Å (180°).", "This is the lowest state found from 15 collinear starts. The list's distances and energies, per Cu or Fe atom, are from rougher runs with fewer k-points, on the structure relaxed from parallel spins. With the full k-points, and relaxed only where that promised a gain, the best other state lies 5.3 meV per Cu or Fe atom higher. The list leaves out further states, from +69 up.", "The electrons with a U may settle in several states, and this is the lowest that a search found in this cell. The orbitals with a U have less symmetry than the starting structure, and the atoms were free to follow. A run that starts from free atoms' orbitals, with high parallel spins, ends instead in another metallic state. That lies 5 meV per atom above the lowest state that a search of the orbitals finds, with both on a starting guess that a learned potential had relaxed and DFT hadn't.", "The crystal comes out as a metal with its U, which suits insulators: a U favours moments, and an order of charges or orbitals that would open a gap can be missed."]}}